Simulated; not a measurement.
{"formula": "SnF4", "space_group": "I4/mmm", "property": "point defect", "of": {"defect": "interstitial Li"}, "method": {"name": "DD-RSH-CAM supercell at one k-point, with the atoms held where r²SCAN+rVV10 left them after a search in PBEsol, and corrected for its size", "program": "VASP 6.6.1, with our DFT code for the band gap and the permittivities, and pydefect 0.10.1 for the correction", "known_error": "This sort of defect wasn't checked systematically, but donors' levels deeper than 0.1 eV were 0.4 eV from measured ones on average, and anion vacancies' 0.2 eV."}, "notes": ["Charges from +1 to −1 were calculated, in a supercell of 80 atoms whose images lie 11.2 Å apart. There, at one mean-value k-point, away from Γ, VASP relaxed nine defect structures with PBEsol, and then, with r²SCAN+rVV10, the best at each charge that the defect held. A relaxation stops, often at its first step in the second functional, once it is predicted to gain under 4 meV more in the first or 8 meV in the second, and that gain is counted. One that runs out of steps may have up to 50 meV left. The size correction (after Kumagai and Oba) uses a static permittivity of 4.0 to 10.5 by axis.", "Only its likeliest places were calculated, so a lower one may have been missed. Only the nearest neighbours are listed, so longer bonds may be left out.", "In our tests on seven alkali halides, DD-RSH-CAM's gap was within 0.45 eV of the measured one in five, and 0.8 and 1.3 eV too wide in the two fluorides. So this gap may be too wide, and levels may lie nearer one edge or both than is given.", "The remaining notes are on the crystal's structure and ground state.", "The gap of a halide in r²SCAN+rVV10 is typically 25 to 35% too narrow, by our tests."], "caution": "Some of these results are doubtful; see the notes after them.", "values": {"host_band_gap_eV": 9.53, "stable_charges": [1, 0], "further_charges_may_be_stable": true, "transition_levels": [{"charges": "+1/0", "above_valence_band_eV": 8.94, "below_conduction_band_eV": 0.59}]}, "structure": {"cell": {"a": 4.062, "c": 7.67}, "sites": [["Sn", "2a", 0, 0, 0], ["F", "4c", 0, 0.5, 0], ["F", "4e", 0, 0, 0.2462]], "relaxed_in": "r²SCAN+rVV10", "starting_structure": "a measured one from the Crystallography Open Database"}, "ground_state": {"method": "r²SCAN+rVV10", "program": "our DFT code", "energy_above_hull_meV_per_atom": 0, "magnetic_order": "none"}, "notes_on_the_results": {"notes": ["VASP then ran DD-RSH-CAM on two of the defect's structures and on the perfect cell, with the atoms held. Those are the states that were stable in r²SCAN or might become so, and the hybrid hasn't tested any other charge. The valence-band top is the perfect cell's highest level, moved by r²SCAN's step from its k-point to the true top, and the gap of 9.5 eV is DD-RSH-CAM's by our DFT code. These values leave out spin–orbit coupling, which hardly changes the ground state's gap. DD-RSH-CAM's share of exact exchange falls from 100% at short range to 42% at long range, which is the inverse of the crystal's electronic permittivity, and is half way between at 0.3 Å.", "As the Fermi level rises through the gap, the defect's charge goes from +1 to 0. (+1/0) lies 8.94 eV above the valence-band top and 0.59 eV below the conduction-band bottom. No negative state was found to be stable in the gap (but no starting structure put a second electron into the first one's distortion).", "Counting from the valence-band top, the study from r²SCAN+rVV10's energies, in HSE06's gap of 5.7 eV, has (+1/0) at 4.89 eV. That puts (+1/0) 0.78 eV below HSE06's conduction-band bottom. That study's energy at a charge of 0 isn't plain r²SCAN's, whose self-interaction tends to spread a carrier. The trapped electron's energy is taken from its orbital, as calculated in the same structure without that carrier. Not all of that study's levels are settled.", "At a charge of +1, it has 6 F at 1.91 to 2.00 Å. At a charge of 0, with one unpaired electron and 51% of the atoms' spin on one Sn, it has 6 F at 1.84 to 2.04 Å.", "At a charge of 0, DD-RSH-CAM leaves a force of 0.7 eV/Å, net of any in the perfect cell, on an atom, so that state might gain up to some tenths of an eV by relaxing. With self-interaction taken out, the study in r²SCAN traps an electron 0.78 eV from the conduction-band bottom, at a charge of 0. Methods can differ by half an eV or more on such a carrier, even on one structure.", "The remaining notes are on the crystal's structure and ground state.", "Learned potentials relaxed some other structures of this formula and put them higher, and DFT didn't calculate them, so one may still be lower."]}, "run_times": {"this_property": ["Our DFT code, r²SCAN DFPT permittivity and Born charges with their ground state (5 atoms, 128 k-points, further k-points of its own for the field's response): 8 s on 4 vCPUs (AMD EPYC).", "Our DFT code, RPA@r²SCAN dielectric matrix at one q-point with its ground state (5 atoms, 9 k-points, 568 empty bands, 150 eV screening cutoff): 5 s on 4 vCPUs (AMD EPYC).", "Our DFT code, DD-RSH-CAM single point (5 atoms, 75 k-points): 8 s on 16 vCPUs (AMD EPYC).", "Our DFT code, DD-RSH-CAM's screened stand-in single point with band energies (5 atoms, 75 k-points, bands at 1 k-point): 12 s on 16 vCPUs (AMD EPYC).", "Our DFT code, r²SCAN single point, 2 runs (5 atoms): 4 s (128 k-points) and 6 s (600 k-points) on 4 vCPUs (AMD EPYC).", "Our DFT code, r²SCAN single point with band energies, 3 runs (5 atoms): from 4 s (7×7×7 k-mesh, bands at 4 k-points) to 7 s (128 k-points, bands at 90 k-points) on 4 vCPUs (AMD EPYC), summing to 16 s.", "Our DFT code, HSE06 single point with band energies (5 atoms, 75 k-points, bands at 1 k-point): 8 s on 16 vCPUs (AMD EPYC).", "Our DFT code, r²SCAN DFPT Γ-point phonons, permittivity and Born charges with their ground state (5 atoms, 128 k-points, further k-points of its own for the field's response): 15 s on 4 vCPUs (AMD EPYC).", "pydefect, finite-size charge corrections, 13 runs: 2 to 3 s each on 4 vCPUs (AMD EPYC), summing to 37 s.", "Its runs, timed or not, include those on the perfect crystal, and the semilocal search for the defect's structures."]}}